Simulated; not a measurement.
{"material": "amorphous SiO₂/largely crystalline HfO₂ with an oxide layer of 50% Ga and 50% Sc, at 3.6×10¹⁴ cations/cm²", "family": "thinner and thicker dipole layers between amorphous silica and largely crystalline hafnia", "design": {"dopant": "Sc", "codopant": "Ga", "share": 50, "cations": 4}, "added_cations_1e14_per_cm2": {"Ga": 1.81, "Sc": 1.81}, "method": "Learned potentials made this structure. NEP89 quenched the two films, and PET-MAD relaxed them, and then, with every mass set to 25 u, melted the middle of the stack at 5000 K, held it at 3200 K for 4.5 ps, cooled it to 1400 K in 9 ps and then to 100 K, and relaxed it. r²SCAN at 500 eV (PAW, Γ point, dipole correction) then relaxed it for up to 12 steps, towards 0.12 eV/Å. Atoms tagged 0 stayed where the potentials put them, and those tagged 2 moved as one body. The undoped stacks' and crystalline oxides' values were calculated beforehand in the DFT code, with the same PAW files. A threshold shift is the vacuum step of a blank, which is the same stack with a layer of HfO₂, less this stack's. The blank's layer has as many cations as this one. What HSE06 adds to the blank is taken from a blank with eight. No cell was tested for whether bonds still join the silica to the hafnia.", "check_against_measurements": "At this dose the method failed its check. With La, Al and Y, mean shifts from the blank were 0.165 V off, where predicting no shift gives 0.166, though the three came out in the measured order. From the stack with no layer, which wasn't the check's zero, they were 0.05 V off. The measured values were interpolated or scaled from other doses, and the other elements and quantities are unchecked at this one. No measured shift was compared for Ga. Measured with Sc alone, in other stacks: −0.05 V for a whole film of its oxide, with fixed charge taken out (Adachi et al., ECS Transactions 11(4), 157, 2007).", "limits": "There is no silicon channel, gate metal or fixed charge, and the layer was put at the interface by hand. The potentials have no explicit long-range electrostatics. PET-MAD's energies favour large dipoles more than r²SCAN's do, so it probably exaggerates differences between layers. The slab's free faces can set its gap. The melt's height is fixed by an assumed volume for each oxide, which the added thickness mostly repeats.", "note": "This is one small glass. Its step scatters from glass to glass by 0.6 to 1.2 V, depending on the layer, so only the mean of many is a prediction. A state's shares are as the DFT code divides it among the atoms, and another division would give other shares.", "zero_of_the_shifts": "The blank only adds HfO₂ to HfO₂, which should shift nothing, yet its vacuum step lies 0.21 ± 0.05 V from that of the stack with no layer, for an unknown cause. So the zero of these shifts is unsure by about that much, and those from the blank were mostly more negative than the measured ones. This layer's mean shift is negative from the blank and positive from the stack with no layer, so the calculation doesn't show which way it moves a threshold.", "threshold_shift_of_all_cells_V": {"mean": -0.055, "standard_error": 0.077, "cells": 127, "mean_from_the_stack_with_no_layer": 0.153}, "r2SCAN": {"vacuum_step_hafnia_less_silica_eV": -1.159, "slab_gap_eV": 4.478, "highest_filled_state_shares": {"O": 0.94, "Si": 0.0, "Hf": 0.03, "Sc": 0.01, "Ga": 0.01}, "lowest_empty_state_shares": {"O": 0.39, "Si": 0.0, "Hf": 0.61, "Sc": 0.0, "Ga": 0.0}, "threshold_shift_V": -0.412, "largest_force_left_eV_per_angstrom": 0.105, "dopants": {"Ga": {"effective_coordination_number": 5.12, "oxygen_bond_angstrom": 1.968, "share_of_its_oxygens_on_Si": 0.0, "share_of_its_oxygens_on_Hf": 1.0}, "Sc": {"effective_coordination_number": 4.32, "oxygen_bond_angstrom": 2.028, "share_of_its_oxygens_on_Si": 0.25, "share_of_its_oxygens_on_Hf": 0.75}}, "Si_O_Si_bridges": 45, "oxygens_on_one_Si": 6, "O_O_bonds": 0}, "structure_from_the_learned_potentials": {"cell_angstrom": [10.5, 10.5, 27.0], "elements": "O O O O O Si Si O O O O O O O Si O O Si O O O Si Si Si Si O O Si O O O Si O Si O O O O O O O Si O O O Si O Si O O Si Si O O Si O Si O O Si Si O O O Si O Si O O Si O Si Hf Hf Hf Hf Hf O O O O Hf O O Hf O Hf Hf Hf O O O O Hf O Hf O O O O O O O O O O O O O O O Hf Hf O Hf O Hf O O O Hf O Hf O O O O Hf O Hf O Hf Hf Hf O O O O O O O O O Hf O O Sc Ga O O O O Ga Sc", "tags": "1110111100111110000111101000101100000110110110000100000100101100011000012121212121222121221112221112222122112112122122121111221111112122122122111111111111", "positions_angstrom": [[3.107, 7.184, 12.617], [2.143, 7.706, 10.258], [2.204, 4.51, 9.804], [6.349, 4.383, 5.563], [7.0, 8.869, 9.228], [4.196, 5.969, 12.488], [1.931, 4.489, 11.392], [5.197, 6.252, 11.229], [3.03, 7.819, 5.915], [0.044, 4.913, 8.294], [10.118, 0.346, 9.855], [9.114, 3.307, 9.692], [8.169, 1.907, 11.486], [7.362, 4.661, 11.252], [1.692, 7.337, 11.778], [4.617, 9.996, 6.084], [5.6, 1.878, 5.569], [1.66, 4.864, 8.35], [2.139, 3.711, 7.318], [3.353, 4.609, 12.149], [7.656, 7.29, 11.247], [7.757, 3.202, 10.553], [2.517, 8.946, 9.289], [7.954, 4.515, 5.828], [6.687, 6.102, 10.662], [3.749, 8.804, 8.264], [10.024, 2.492, 7.249], [2.183, 3.877, 5.697], [6.497, 2.875, 9.655], [4.959, 3.397, 7.643], [8.358, 9.872, 11.467], [0.487, 2.489, 13.156], [3.728, 3.622, 5.267], [8.817, 10.15, 5.964], [9.662, 0.844, 5.232], [1.021, 2.878, 5.101], [1.15, 9.013, 8.262], [6.89, 2.656, 14.425], [6.576, 6.323, 9.055], [2.187, 6.271, 7.755], [9.891, 3.549, 13.651], [3.954, 0.773, 11.053], [5.723, 0.973, 8.042], [9.501, 8.367, 9.636], [3.034, 10.14, 10.261], [6.803, 7.678, 8.114], [1.872, 5.429, 5.288], [10.202, 9.527, 8.746], [5.679, 7.827, 6.945], [5.474, 0.538, 11.617], [5.149, 3.364, 6.015], [10.038, 2.383, 5.621], [9.385, 9.998, 7.465], [8.171, 4.303, 7.443], [5.798, 0.552, 6.46], [4.078, 1.967, 9.894], [9.48, 3.697, 8.191], [8.848, 3.365, 5.081], [10.339, 1.052, 12.537], [4.233, 8.568, 6.75], [8.107, 8.619, 10.436], [1.194, 3.142, 11.837], [7.244, 10.468, 6.08], [8.555, 5.945, 5.311], [9.135, 7.288, 6.03], [3.069, 1.083, 12.382], [5.245, 2.307, 8.826], [8.223, 7.359, 7.389], [0.26, 7.228, 6.208], [1.817, 6.752, 6.243], [8.934, 8.699, 5.229], [9.347, 0.689, 11.271], [0.891, 1.282, 21.483], [5.05, 4.8, 17.756], [3.485, 3.032, 20.398], [0.028, 8.733, 14.221], [8.734, 6.532, 20.374], [6.137, 3.045, 17.878], [2.369, 4.781, 20.102], [0.971, 4.672, 15.994], [7.614, 4.783, 20.09], [10.232, 1.133, 17.823], [4.856, 3.036, 21.871], [7.298, 10.026, 21.908], [6.15, 1.28, 21.494], [9.304, 8.588, 16.045], [3.486, 6.534, 20.395], [6.482, 0.824, 13.421], [8.732, 10.032, 20.373], [2.042, 3.03, 21.919], [8.139, 6.188, 14.526], [8.985, 6.551, 18.119], [0.947, 2.845, 17.735], [6.151, 4.782, 21.491], [10.1, 3.032, 21.849], [0.895, 4.779, 21.484], [1.578, 9.77, 14.658], [4.923, 0.178, 14.317], [1.585, 2.245, 14.409], [4.895, 1.288, 19.912], [4.896, 8.282, 19.911], [7.299, 6.532, 21.905], [2.041, 6.532, 21.911], [4.174, 10.03, 18.219], [7.615, 8.281, 20.087], [10.143, 1.285, 19.893], [3.538, 1.577, 16.085], [6.191, 6.476, 17.955], [10.143, 8.286, 19.895], [3.531, 4.882, 16.33], [3.671, 7.894, 16.227], [6.152, 8.279, 21.489], [7.661, 6.628, 16.543], [7.299, 3.033, 21.907], [0.894, 8.283, 21.482], [3.628, 3.068, 18.198], [3.484, 10.035, 20.394], [4.855, 10.035, 21.866], [0.586, 6.995, 14.685], [2.04, 10.032, 21.915], [4.938, 8.186, 17.684], [3.716, 6.481, 18.338], [2.984, 0.592, 14.297], [6.718, 8.499, 16.604], [10.102, 6.533, 21.849], [4.855, 6.534, 21.871], [8.927, 3.007, 18.249], [10.368, 8.431, 17.801], [1.044, 5.815, 11.78], [2.364, 3.226, 16.378], [6.458, 4.839, 16.115], [10.308, 4.709, 17.728], [8.732, 3.033, 20.375], [4.849, 1.354, 17.711], [2.367, 1.284, 20.099], [10.143, 4.78, 19.896], [6.572, 0.875, 16.756], [2.37, 8.286, 20.101], [4.893, 4.787, 19.912], [0.984, 6.672, 17.63], [10.099, 10.038, 21.848], [7.614, 1.281, 20.096], [8.943, 4.593, 16.296], [7.618, 2.768, 16.517], [8.922, 9.993, 18.281], [0.599, 8.375, 12.326], [6.751, 4.757, 14.135], [7.826, 10.019, 16.136], [5.12, 5.67, 13.746], [7.82, 10.162, 14.258], [0.945, 10.062, 17.618], [9.042, 1.258, 16.232], [2.59, 6.524, 16.724], [10.047, 5.271, 14.609]]}, "structure_after_r2SCAN": {"cell_angstrom": [10.5, 10.5, 27.0], "elements": "O O O O O Si Si O O O O O O O Si O O Si O O O Si Si Si Si O O Si O O O Si O Si O O O O O O O Si O O O Si O Si O O Si Si O O Si O Si O O Si Si O O O Si O Si O O Si O Si Hf Hf Hf Hf Hf O O O O Hf O O Hf O Hf Hf Hf O O O O Hf O Hf O O O O O O O O O O O O O O O Hf Hf O Hf O Hf O O O Hf O Hf O O O O Hf O Hf O Hf Hf Hf O O O O O O O O O Hf O O Sc Ga O O O O Ga Sc", "tags": "1110111100111110000111101000101100000110110110000100000100101100011000012121212121222121221112221112222122112112122122121111221111112122122122111111111111", "positions_angstrom": [[2.997, 7.189, 12.577], [2.139, 7.616, 10.198], [2.266, 4.514, 9.772], [6.349, 4.383, 5.563], [6.99, 8.867, 9.213], [4.128, 6.013, 12.465], [1.934, 4.445, 11.344], [5.126, 6.284, 11.187], [3.03, 7.819, 5.915], [0.044, 4.913, 8.294], [10.066, 0.347, 9.786], [9.066, 3.35, 9.691], [8.093, 1.842, 11.367], [7.258, 4.635, 11.274], [1.598, 7.278, 11.699], [4.617, 9.996, 6.084], [5.6, 1.878, 5.569], [1.66, 4.864, 8.35], [2.139, 3.711, 7.318], [3.325, 4.617, 12.149], [7.639, 7.257, 11.221], [7.704, 3.195, 10.534], [2.492, 8.884, 9.263], [7.954, 4.515, 5.828], [6.625, 6.098, 10.656], [3.749, 8.804, 8.264], [10.024, 2.492, 7.249], [2.183, 3.877, 5.697], [6.423, 2.901, 9.664], [4.959, 3.397, 7.643], [8.328, 9.821, 11.415], [0.406, 2.405, 12.937], [3.728, 3.622, 5.267], [8.817, 10.15, 5.964], [9.662, 0.844, 5.232], [1.021, 2.878, 5.101], [1.15, 9.013, 8.262], [6.638, 2.372, 14.091], [6.56, 6.317, 9.046], [2.187, 6.271, 7.755], [9.766, 3.462, 13.288], [3.884, 0.719, 10.953], [5.723, 0.973, 8.042], [9.499, 8.338, 9.6], [2.923, 10.098, 10.232], [6.803, 7.678, 8.114], [1.872, 5.429, 5.288], [10.202, 9.527, 8.746], [5.679, 7.827, 6.945], [5.401, 0.388, 11.455], [5.149, 3.364, 6.015], [10.038, 2.383, 5.621], [9.385, 9.998, 7.465], [8.171, 4.303, 7.443], [5.798, 0.552, 6.46], [4.01, 1.93, 9.828], [9.48, 3.697, 8.191], [8.848, 3.365, 5.081], [10.29, 0.968, 12.382], [4.233, 8.568, 6.75], [8.104, 8.57, 10.392], [1.228, 3.056, 11.687], [7.244, 10.468, 6.08], [8.555, 5.945, 5.311], [9.135, 7.288, 6.03], [3.035, 1.073, 12.284], [5.21, 2.298, 8.812], [8.223, 7.359, 7.389], [0.26, 7.228, 6.208], [1.817, 6.752, 6.243], [8.934, 8.699, 5.229], [9.257, 0.661, 11.171], [0.522, 0.98, 21.069], [4.806, 4.511, 17.371], [3.117, 2.731, 19.984], [-0.384, 8.678, 13.925], [8.365, 6.23, 19.961], [5.85, 2.746, 17.532], [2.001, 4.479, 19.689], [0.932, 4.644, 15.678], [7.246, 4.481, 19.676], [9.973, 0.891, 17.422], [4.488, 2.735, 21.458], [6.93, 9.725, 21.494], [5.782, 0.979, 21.08], [8.925, 8.212, 15.769], [3.118, 6.232, 19.981], [6.287, 0.482, 13.301], [8.363, 9.73, 19.96], [1.674, 2.728, 21.505], [7.931, 5.944, 14.206], [8.625, 6.238, 17.734], [0.636, 2.621, 17.269], [5.782, 4.48, 21.078], [9.732, 2.73, 21.436], [0.526, 4.478, 21.071], [1.154, 9.709, 14.425], [4.689, -0.278, 14.065], [1.42, 2.086, 14.202], [4.527, 0.987, 19.499], [4.528, 7.981, 19.497], [6.931, 6.23, 21.492], [1.673, 6.231, 21.498], [3.839, 9.738, 17.787], [7.246, 7.98, 19.673], [9.774, 0.984, 19.479], [3.354, 1.316, 15.728], [5.832, 6.239, 17.522], [9.775, 7.984, 19.481], [3.431, 4.535, 15.873], [3.224, 7.554, 15.809], [5.784, 7.978, 21.076], [7.352, 6.476, 16.164], [6.93, 2.732, 21.494], [0.526, 7.981, 21.069], [3.32, 2.764, 17.818], [3.115, 9.734, 19.98], [4.486, 9.734, 21.452], [0.256, 6.947, 14.411], [1.672, 9.731, 21.502], [4.51, 7.877, 17.24], [3.348, 6.135, 17.908], [2.783, 0.29, 14.072], [6.323, 8.27, 16.235], [9.733, 6.232, 21.435], [4.486, 6.232, 21.457], [8.619, 2.726, 17.874], [10.095, 8.118, 17.442], [0.992, 5.736, 11.717], [2.172, 2.976, 16.018], [6.356, 4.51, 15.821], [10.059, 4.478, 17.363], [8.364, 2.731, 19.961], [4.6, 1.06, 17.351], [1.999, 0.983, 19.686], [9.775, 4.479, 19.483], [6.317, 0.622, 16.355], [2.002, 7.984, 19.688], [4.525, 4.485, 19.498], [0.662, 6.396, 17.38], [9.73, 9.736, 21.434], [7.246, 0.98, 19.683], [8.859, 4.232, 15.851], [7.378, 2.534, 16.185], [8.548, 9.741, 17.832], [0.447, 8.31, 12.118], [6.579, 4.511, 13.822], [7.581, 9.731, 15.963], [5.089, 5.73, 13.693], [7.74, 9.833, 14.037], [0.629, 9.772, 17.307], [8.821, 1.041, 15.846], [2.2, 6.113, 16.259], [9.859, 5.169, 14.27]]}, "run_times": ["melt and quench of 2 cells with the learned potential PET-MAD, 64 runs (154 atoms): 1,962 to 5,348 s each on 4 vCPUs (AMD EPYC, Intel Xeon).", "r²SCAN relaxation, 128 runs (154 atoms): 89 to 797 s each on 16 vCPUs (AMD EPYC, Intel Xeon).", "HSE06 single point, 4 runs (154 atoms): 390 to 873 s each on 16 vCPUs (AMD EPYC, Intel Xeon)."]}